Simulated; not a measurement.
{"formula": "BaZrN2", "space_group": "P4/nmm", "property": "point defect", "of": {"defect": "interstitial Zr"}, "method": {"name": "DD-RSH-CAM supercell at one k-point, with the atoms held where r²SCAN left them after a search in PBEsol, and corrected for its size", "program": "VASP 6.6.1, with our DFT code for the band gap and the permittivities, and pydefect 0.10.1 for the correction", "known_error": "This sort of defect wasn't checked systematically, but donors' levels deeper than 0.1 eV were 0.4 eV from measured ones on average, and anion vacancies' 0.2 eV."}, "notes": ["Charges from +4 to +2 were calculated, in a supercell of 64 atoms whose images lie 11.8 Å apart. There, at one mean-value k-point, away from Γ, VASP relaxed nine defect structures with PBEsol, and then, with r²SCAN, the best at each charge that the defect held. A relaxation stops, often at its first step in the second functional, once it is predicted to gain under 4 meV more in the first or 8 meV in the second, and that gain is counted. One that runs out of steps may have up to 50 meV left. The size correction (after Kumagai and Oba) uses a static permittivity of 22 to 34 by axis.", "Only its likeliest places were calculated, so a lower one may have been missed. Only the nearest neighbours are listed, so longer bonds may be left out.", "A shallow level's depth isn't the hybrid's own, since the model takes its mass and permittivity from the study in r²SCAN.", "The remaining notes are on the crystal's structure and ground state.", "The gap in r²SCAN is typically 20 to 30% too narrow, by our tests."], "caution": "Some of these results are doubtful; see the notes after them.", "structure": {"origin_choice": 2, "cell": {"a": 4.17, "c": 8.404}, "sites": [["Ba", "2c", 0.25, 0.25, 0.3481], ["Zr", "2c", 0.25, 0.25, 0.9124], ["N", "2a", 0.75, 0.25, 0], ["N", "2c", 0.25, 0.25, 0.6755]], "relaxed_in": "r²SCAN", "starting_structure": "a calculated one from the Materials Project"}, "values": {"host_band_gap_eV": 2.37, "stable_charges": [4, 3, 2, 1, 0], "further_charges_may_be_stable": true, "transition_levels": [{"charges": "+4/+3", "above_valence_band_eV": 2.29, "below_conduction_band_eV": 0.08, "kind": "shallow donor"}, {"charges": "+3/+2", "above_valence_band_eV": 2.32, "below_conduction_band_eV": 0.05, "kind": "shallow donor"}, {"charges": "+2/+1", "above_valence_band_eV": 2.35, "below_conduction_band_eV": 0.02, "kind": "shallow donor"}, {"charges": "+1/0", "above_valence_band_eV": 2.37, "below_conduction_band_eV": 0.0, "kind": "shallow donor"}]}, "ground_state": {"method": "r²SCAN", "program": "our DFT code", "energy_above_hull_meV_per_atom": 0, "magnetic_order": "none"}, "notes_on_the_results": {"notes": ["VASP then ran DD-RSH-CAM on two of the defect's structures and on the perfect cell, with the atoms held. Those are the states that were stable in r²SCAN or might become so, and the hybrid hasn't tested any other charge. The valence-band top is the perfect cell's highest level, moved by r²SCAN's step from its k-point to the true top, and the gap of 2.4 eV is DD-RSH-CAM's by our DFT code. DD-RSH-CAM's share of exact exchange falls from 100% at short range to 15% at long range, which is the inverse of the crystal's electronic permittivity, and is half way between at 0.4 Å. Where a band edge is made of d levels whose shell isn't full, DD-RSH-CAM's gap can be far too wide: by 1 to 3 eV in the monoxides from MnO to NiO (Liu et al., 2020, J. Phys.: Condens. Matter 32, 015502). In our tests it is 0.7 eV too wide in TiO₂, whose shell is empty, and in LiCoO₂, whose cobalt has no moment, it is 6.5 eV where HSE06 gives 4.2.", "As the Fermi level rises through the gap, the defect's charge goes from +4 to +3, then +2, then +1, then 0. (+4/+3) is shallow: no deeper state of its electron was found, and a hydrogen-like model with a calculated band mass of 0.33 free-electron masses binds it by roughly 0.084 eV. (+3/+2) is shallow: no deeper state of its electron was found, and a hydrogen-like model with a calculated band mass of 0.33 free-electron masses binds it by roughly 0.047 eV. (+2/+1) is shallow: no supercell had that charge, and a hydrogen-like model with a calculated band mass of 0.33 free-electron masses binds it by roughly 0.021 eV. (+1/0) is shallow: no supercell had that charge, and a hydrogen-like model with a calculated band mass of 0.33 free-electron masses binds it by under 0.01 eV. No negative state was found to be stable in the gap.", "Counting from the valence-band top, the study from r²SCAN's energies, in HSE06's gap of 2.1 eV, has (+4/+3) shallow, about 0.084 eV from the conduction-band bottom by a hydrogen-like model; (+3/+2) shallow, about 0.047 eV from the conduction-band bottom by a hydrogen-like model; (+2/+1) shallow, about 0.021 eV from the conduction-band bottom by a hydrogen-like model; (+1/0) shallow, under 0.01 eV from the conduction-band bottom by a hydrogen-like model.", "At a charge of +4, it has 4 N at 2.10 Å.", "In DD-RSH-CAM some of the charge is in a band at a charge of +3, so that state is left out.", "Where Zr has a partly filled d or f shell, its levels are less sure, since its structures and spins are r²SCAN's, and a hybrid too can misplace such a shell. No run was made at a charge of +1 and 0, so a deeper state there isn't ruled out. No run was made at a negative charge, since the search stops where PBEsol shows no level of the defect's own for more electrons, so such a state isn't ruled out.", "These further numbers aren't settled. A state at a charge of +3 isn't counted, since some of the charge is in a band. If it is counted, then by DD-RSH-CAM's own states, at +4 and +3, (+4/+3) lies 0.13 eV below the conduction-band bottom. The energy of so spread an electron depends on the cell. At its one k-point, the perfect crystal's lowest empty level lies 0.49 eV above the conduction-band bottom, and the electron gains up to 0.25 eV by exchange with itself.", "The remaining notes are on the crystal's structure and ground state.", "Learned potentials relaxed some other structures of this formula and put them higher, and DFT didn't calculate them, so one may still be lower."]}, "run_times": {"this_property": ["Our DFT code, r²SCAN DFPT permittivity and Born charges with their ground state (8 atoms, 144 k-points, further k-points of its own for the field's response): 12 s on 16 vCPUs (AMD EPYC).", "Our DFT code, RPA@r²SCAN dielectric matrix at one q-point with its ground state (8 atoms, 4 k-points, 1,312 empty bands, 150 eV screening cutoff): 13 s on 16 vCPUs (AMD EPYC).", "Our DFT code, DD-RSH-CAM single point (8 atoms, 128 k-points): 30 s on 16 vCPUs (AMD EPYC).", "Our DFT code, DD-RSH-CAM's screened stand-in single point with band energies (8 atoms, 128 k-points, bands at 1 k-point): 50 s on 16 vCPUs (AMD EPYC).", "Our DFT code, r²SCAN single point (8 atoms, 64 k-points): 3 s on 4 vCPUs (Intel Xeon 6975P-C).", "Our DFT code, HSE06 single point with band energies (8 atoms, 128 k-points, bands at 1 k-point): 24 s on 16 vCPUs (AMD EPYC).", "Our DFT code, r²SCAN single point with band energies (8 atoms, 128 k-points, bands at 4 k-points): 4 s on 4 vCPUs (Intel Xeon 6975P-C).", "Our DFT code, r²SCAN DFPT Γ-point phonons, permittivity and Born charges with their ground state (8 atoms, 144 k-points, further k-points of its own for the field's response): 68 s on 4 vCPUs (Intel Xeon 6975P-C).", "pydefect, finite-size charge corrections, 14 runs: 2 to 3 s each on 4 vCPUs, summing to 30 s.", "Its runs, timed or not, include those on the perfect crystal, and the semilocal search for the defect's structures."]}}